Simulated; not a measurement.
{"formula": "CaSnSiO5", "space_group": "C2/c", "property": "phonon spectrum", "method": {"name": "harmonic phonons by finite displacements in r²SCAN", "program": "Our DFT code for the forces and phonopy 4.13 for the interpolation, with our own scripts for the force constants and sums", "known_error": "In our tests of r²SCAN, 11 of 136 crystals with a measured structure had an imaginary mode, and in 7 crystals whose lowest mode was at 20i to 73i cm⁻¹, VASP's lay within 9 cm⁻¹ of it."}, "notes": ["The LO–TO splitting is from Born charges and ε∞ found by perturbation theory in our DFT code with r²SCAN.", "The optical frequencies at Γ are without the shift of the longitudinal modes.", "The zone's boundary is listed only where a wave doubles the cell.", "A negative frequency is an imaginary one.", "Wavevectors q are in the reciprocal axes of the conventional cell. After ≡ comes the shortest equivalent one.", "The values leave out spin–orbit coupling.", "The remaining notes are on the crystal's structure and ground state.", "The gap in r²SCAN is typically 20 to 30% too narrow, by our tests."], "caution": "Some of these results are doubtful; see the notes after them.", "structure": {"cell": {"a": 6.696, "b": 8.902, "c": 7.172, "beta": 113.5}, "sites": [["Ca", "4e", 0, 0.3369, 0.25], ["Sn", "4a", 0, 0, 0], ["Si", "4e", 0, 0.6813, 0.25], ["O", "4e", 0, 0.0876, 0.25], ["O", "8f", 0.1093, 0.2131, 0.628], ["O", "8f", 0.1752, 0.4334, 0.9123]], "relaxed_in": "r²SCAN", "starting_structure": "a measured one from the Crystallography Open Database"}, "values": {"has_imaginary_modes": true, "most_imaginary_frequency_cm-1": -24, "most_imaginary_at": "q = (0, 1/2, 0)", "highest_frequency_cm-1": 1005, "optical_frequencies_at_gamma_cm-1": [17, 48, 135, 136, 137, 167, 173, 204, 215, 216, 237, 249, 252, 266, 285, 294, 294, 298, 314, 319, 322, 340, 341, 357, 414, 441, 457, 486, 509, 527, 535, 548, 551, 561, 568, 733, 792, 857, 860, 866, 868, 895, 896, 911, 958], "highest_longitudinal_frequency_at_gamma_cm-1": 1005, "frequencies_at_zone_boundary_cm-1": {"q = (1/2, 1/2, 0)": [15, 59, 76, 102, 119, 148, 167, 169, 186, 189, 196, 199, 213, 226, 236, 247, 254, 273, 274, 277, 294, 327, 340, 345, 352, 359, 374, 376, 462, 470, 488, 518, 530, 541, 549, 556, 557, 595, 744, 792, 855, 864, 875, 888, 899, 916, 927, 993], "q = (1, 0, 0) ≡ (0, 1, 0)": [26, 30, 92, 108, 145, 147, 154, 174, 177, 184, 210, 215, 226, 238, 249, 257, 272, 276, 276, 286, 294, 308, 312, 350, 350, 355, 357, 379, 480, 487, 487, 510, 526, 534, 551, 560, 567, 583, 730, 792, 863, 864, 865, 885, 900, 930, 930, 997], "q = (1/2, 1/2, 1/2)": [41, 55, 97, 119, 126, 146, 157, 171, 183, 193, 194, 205, 218, 228, 234, 245, 256, 262, 295, 298, 310, 311, 322, 340, 343, 355, 372, 374, 454, 471, 486, 514, 530, 537, 553, 558, 573, 580, 762, 784, 857, 862, 874, 885, 899, 908, 929, 994], "q = (1, 0, 1/2) ≡ (0, 1, 1/2)": [56, 56, 131, 131, 137, 137, 164, 164, 184, 184, 197, 197, 236, 236, 252, 252, 277, 277, 286, 286, 291, 291, 335, 335, 342, 342, 377, 377, 484, 484, 506, 506, 519, 519, 552, 552, 571, 571, 764, 764, 865, 865, 875, 875, 908, 908, 968, 968], "q = (0, 0, 1/2)": [56, 56, 78, 78, 111, 111, 152, 152, 188, 188, 211, 211, 220, 220, 250, 250, 268, 268, 297, 297, 312, 312, 329, 329, 344, 344, 393, 393, 447, 447, 504, 504, 535, 535, 546, 546, 566, 566, 777, 777, 860, 860, 868, 868, 904, 904, 972, 972]}, "dispersion_cm-1": {"(ζ, 0, 0)": {"ζ = 0": [0, 0, 0, 17, 49, 136, 137, 137, 167, 173, 205, 216, 230, 237, 252, 252, 278, 285, 294, 298, 314, 319, 322, 326, 341, 357, 404, 414, 441, 457, 497, 509, 527, 535, 548, 561, 567, 568, 733, 793, 857, 860, 868, 890, 896, 911, 958, 977], "ζ = 1/2*": [43, 45, 75, 101, 115, 143, 156, 175, 182, 190, 196, 206, 212, 226, 244, 253, 255, 269, 291, 294, 318, 321, 324, 337, 347, 350, 362, 388, 463, 472, 496, 506, 520, 522, 555, 558, 576, 582, 744, 792, 855, 871, 875, 891, 897, 904, 955, 973], "ζ = 1": [26, 30, 92, 108, 145, 147, 154, 174, 177, 184, 210, 215, 226, 238, 249, 257, 272, 276, 276, 286, 294, 308, 312, 350, 350, 355, 357, 379, 480, 487, 487, 510, 526, 534, 551, 560, 567, 583, 730, 792, 863, 864, 865, 885, 900, 930, 930, 997]}, "(0, ζ, 0)": {"ζ = 0": [0, 0, 0, 17, 48, 135, 136, 137, 167, 173, 204, 215, 216, 239, 249, 263, 266, 285, 294, 294, 298, 319, 321, 340, 341, 357, 359, 424, 441, 486, 490, 509, 535, 538, 548, 551, 568, 603, 733, 792, 857, 866, 868, 872, 895, 896, 958, 1005], "ζ = 5/12*": [-32, 49, 52, 65, 123, 134, 151, 152, 176, 183, 191, 211, 228, 234, 238, 240, 265, 272, 279, 286, 306, 325, 333, 338, 346, 355, 367, 402, 457, 484, 489, 530, 532, 534, 539, 557, 564, 597, 731, 792, 860, 864, 871, 873, 896, 908, 949, 1003], "ζ = 1/2": [-24, 45, 62, 75, 136, 143, 156, 157, 181, 187, 189, 207, 230, 230, 238, 239, 262, 270, 277, 287, 307, 318, 335, 338, 350, 357, 367, 393, 460, 484, 490, 527, 535, 537, 540, 554, 563, 594, 731, 792, 860, 863, 871, 875, 897, 913, 946, 1002], "ζ = 1": [26, 30, 92, 108, 145, 147, 154, 174, 177, 184, 210, 215, 226, 238, 249, 257, 272, 276, 276, 286, 294, 308, 312, 350, 350, 355, 357, 379, 480, 487, 487, 510, 526, 534, 551, 560, 567, 583, 730, 792, 863, 864, 865, 885, 900, 930, 930, 997]}, "(0, 0, ζ)": {"ζ = 0": [0, 0, 0, 17, 85, 136, 137, 143, 167, 173, 214, 216, 227, 237, 252, 258, 284, 285, 294, 298, 314, 319, 322, 326, 341, 344, 357, 414, 441, 457, 509, 510, 527, 535, 548, 553, 561, 568, 733, 821, 857, 860, 868, 868, 896, 911, 958, 982], "ζ = 1/4*": [34, 43, 50, 75, 93, 125, 127, 156, 180, 181, 206, 215, 226, 233, 252, 252, 275, 277, 295, 302, 313, 317, 320, 330, 343, 344, 370, 409, 443, 453, 500, 518, 524, 537, 547, 550, 563, 568, 746, 808, 857, 864, 865, 870, 898, 909, 963, 979], "ζ = 1/2": [56, 56, 78, 78, 111, 111, 152, 152, 188, 188, 211, 211, 220, 220, 250, 250, 268, 268, 297, 297, 312, 312, 329, 329, 344, 344, 393, 393, 447, 447, 504, 504, 535, 535, 546, 546, 566, 566, 777, 777, 860, 860, 868, 868, 904, 904, 972, 972]}}, "density_of_states": {"bin_width_cm-1": 100, "percent_of_modes": [6, 16, 20, 16, 6, 15, 0, 4, 10, 7, 0], "percent_imaginary": 0.1}, "mean_frequency_cm-1": null, "zero_point_energy_meV_per_atom": null, "vibrational_entropy_J_per_K_mol_atoms": null, "isochoric_heat_capacity_J_per_K_mol_atoms": null}, "ground_state": {"method": "r²SCAN", "program": "our DFT code", "energy_above_hull_meV_per_atom": 0, "magnetic_order": "none"}, "notes_on_the_results": {"notes": ["The force constants are from frozen waves at 6 distinct wavevectors, on a superlattice that is at least 11 Å across. One more wave was calculated, where the interpolation was imaginary.", "There are imaginary modes at 1 of the 7 wavevectors that were calculated. The lowest calculated mode is 24i cm⁻¹ at q = (0, 1/2, 0). It has 80% of its kinetic energy on Ca and 12% on O, and moves the atoms mostly along c. Ca moves furthest. So the crystal would probably distort at 0 K, unless zero-point motion prevents it. Heat can make such a structure stable, which harmonic phonons can't show.", "The sums over the modes don't count as values, since they need every mode to be real. With every imaginary mode, which is 0.1% of all, taken as a real one of the same size, the sums over the zone give a mean frequency of 426 cm⁻¹, a zero-point energy of 79.2 meV per atom, and at 298 K an entropy of 17.9 and a heat capacity of 17.5 J/(K·mol of atoms). The lowest gap in the spectrum runs from 424 to 441 cm⁻¹.", "The dispersion's lines are in the reciprocal axes of the conventional cell, and run from Γ up to the wave that doubles the primitive cell. A point with * is interpolated, which is least sure for the lowest branches, and can make a real mode imaginary. At ζ = 0 the longitudinal modes have their shift for that direction. A mode with * that lies below the lowest calculated one may be the interpolation's own error. Here the interpolation may well make the lowest modes too soft."]}, "run_times": {"this_property": ["Our DFT code, r²SCAN single point, 32 runs (16 atoms): from 10 s (48 k-points) to 17 s (4×4×4 k-mesh) on 4 vCPUs (AMD EPYC), summing to 7.8 min.", "Our DFT code, r²SCAN single point, 106 runs: from 8 s (32 atoms, 32 k-points) to 19 s (64 atoms, 12 k-points) on 16 vCPUs (AMD EPYC), summing to 23 min.", "Our DFT code, r²SCAN DFPT permittivity and Born charges with their ground state (16 atoms, 48 k-points, further k-points of its own for the field's response): 16 s on 16 vCPUs (AMD EPYC).", "phonopy, phonon spectrum and thermal properties from given force constants (16 atoms): 5 s on 4 vCPUs (AMD EPYC).", "phonopy, phonon density of states from given force constants (16 atoms): 3 s on 4 vCPUs (AMD EPYC).", "phonopy, phonon dispersion from given force constants (16 atoms): 2 s on 4 vCPUs (AMD EPYC).", "Together these used 6.7 vCPU-hours."]}}